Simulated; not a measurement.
{"material": "BeO with Mg on 8.33% of the cation sites, stress-free", "series": ["Wurtzites with 4 Mg on cation sites, in a cell of 48 formula units, stress-free: the host changes", "BeO with n Mg on cation sites, in a cell of 48 formula units, stress-free: the number n changes"], "method": "Plane-wave PAW DFT in our DFT code, with static nuclei, in a neutral periodic cell of 48 formula units, Be44Mg4O48. Structures were searched with the learned potential PET-MAD, which also proposed the steps, and relaxed on r²SCAN+rVV10's forces at the k-point (¼, ¼, ¼). Values in r²SCAN, PBEsol and LDA are each relaxed again in that functional, on its own lattice, and HSE06's are single points on the r²SCAN+rVV10 structures. Energies, gaps and charges are taken on four k-points that include Γ, after a search for lower electronic states, which also tries spin in the main method, and in the others if the gap is narrow. A gap is between the last filled and the first empty level there, a defect's included. The smooth cutoff is centred at 570 eV, or 510 eV in HSE06. The cell's size and c/a are free, and it keeps its hexagonal or cubic shape. The cations are in one fixed quasi-random arrangement. Coordinations are Hoppe's effective ones, with their weighted bond lengths. The layered structure is the wurtzite's own cell, relaxed with each column's mean buckling held at zero, so it needn't be a minimum. Rock salt and zinc blende have a quasi-random arrangement of their own. Two cells' levels are lined up by the mean electrostatic potential at their O atoms. There is no vibrational, surface or interface energy.", "known_errors": ["The checks against measurements give mean differences, for r²SCAN+rVV10 unless another method is named. Our marks were set beforehand. A value's is in brackets, and changes between compositions or stresses have to be within 50% of their size, with 80% going the right way.", "The lattice constant a, against AlScN and GaScN films: 0.8% off on 13 values (mark 1%); the changes are 31% off; 9 of 9 go the right way. This met our marks.", "The ratio c/a, against AlScN, AlBN, GaScN and ZnMgO films: 0.9% off on 20 values (mark 1.5%); the changes are 33% off; 12 of 12 go the right way. This met our marks.", "The HSE06 gap, against AlScN, AlBN, AlYN and ZnMgO films: 12% off on 13 values (mark 10%); the changes are 39% off; 7 of 8 go the right way. This missed our marks.", "The dopant's share past which rock salt is lower than wurtzite, against where it first appears in films: 33% off on 4 values (mark 25%). This missed our marks. It's 49% against 35 to 40% in AlScN, 37% against 58% in ZnMgO, and 19% against 30% in AlCrN.", "Other dopants weren't checked, nor the effects of vacancies or strain.", "VASP's r²SCAN+rVV10 differs by 1% on 7 energies (of 339 meV per formula unit on average).", "In undoped crystals, on 33 energies (of 350 meV per formula unit on average), the differences from the RPA are 3% for r²SCAN+rVV10, 5% for r²SCAN, 9% for PBEsol, 6% for LDA and 4% for HSE06.", "A doped cell's stress-free phases are searched twice, the second time harder. So a lower form may remain.", "Another quasi-random arrangement of the dopants changed 36 energies between phases by 5% on average, and 27 meV per formula unit at most."], "energy_over_the_wurtzite_phase_meV_per_formula_unit": {"layered hexagonal (held flat)": {"r²SCAN+rVV10": 270.0, "r²SCAN": 252.1, "PBEsol": 270.3, "LDA": 298.8, "HSE06": 249.1, "methods_agree_on_the_sign": "yes"}, "zinc blende": {"r²SCAN+rVV10": 22.1, "r²SCAN": 22.5, "PBEsol": 20.9, "LDA": 20.2, "HSE06": 23.9, "methods_agree_on_the_sign": "yes"}}, "lowest_of_these": {"r²SCAN+rVV10": "wurtzite", "r²SCAN": "wurtzite", "PBEsol": "wurtzite", "LDA": "wurtzite", "HSE06": "wurtzite"}, "changes": {"from": "BeO, stress-free", "the layered hexagonal (held flat) phase's energy over the wurtzite phase's, in meV per formula unit": {"r²SCAN+rVV10": -20.6, "r²SCAN": -12.9, "PBEsol": -27.2, "LDA": -36.3, "HSE06": -10.3, "methods_agree_on_the_sign": "yes"}, "the zinc blende phase's energy over the wurtzite phase's, in meV per formula unit": {"r²SCAN+rVV10": 8.5, "r²SCAN": 8.3, "PBEsol": 7.5, "LDA": 7.9, "HSE06": 8.1, "methods_agree_on_the_sign": "yes"}, "the wurtzite phase's gap, in eV": {"r²SCAN+rVV10": -0.81, "r²SCAN": -0.81, "PBEsol": -0.77, "LDA": -0.83, "HSE06": -0.81, "methods_agree_on_the_sign": "yes"}, "the wurtzite phase's last filled and first empty levels, in eV": {"HSE06": [-0.06, -0.86]}}, "phases": {"wurtzite": {"search": "PET-MAD relaxed 51 starts, of which 51 kept this phase, and r²SCAN+rVV10 refined 2.", "r²SCAN+rVV10": {"a_A": 2.741, "c_A": 4.413, "c_over_a": 1.61, "mean_u": 0.3799, "least_and_most_buckling_of_a_column_A": [0.39, 0.59], "volume_per_cation_site_A3": 14.35, "by_element": {"Be": {"coordination": 4.0, "bond_A": 1.652, "bader_charge_e": 1.76}, "Mg": {"coordination": 4.0, "bond_A": 1.881, "bader_charge_e": 1.73}, "O": {"coordination": 3.8, "bond_A": 1.659, "bader_charge_e": -1.75}}}, "r²SCAN": {"a_A": 2.745, "c_A": 4.419}, "PBEsol": {"a_A": 2.746, "c_A": 4.42}, "LDA": {"a_A": 2.718, "c_A": 4.377}, "gap_eV": {"r²SCAN+rVV10": 7.74, "r²SCAN": 7.75, "PBEsol": 6.75, "LDA": 7.11, "HSE06": 8.81}}, "layered hexagonal (held flat)": {"r²SCAN+rVV10": {"a_A": 2.745, "c_A": 4.951, "c_over_a": 1.803, "mean_u": 0.5, "least_and_most_buckling_of_a_column_A": [0.0, 0.0], "volume_per_cation_site_A3": 16.16, "by_element": {"Be": {"coordination": 3.0, "bond_A": 1.566, "bader_charge_e": 1.76}, "Mg": {"coordination": 3.8, "bond_A": 1.892, "bader_charge_e": 1.74}, "O": {"coordination": 2.8, "bond_A": 1.57, "bader_charge_e": -1.76}}}, "r²SCAN": {"a_A": 2.739, "c_A": 5.132}, "PBEsol": {"a_A": 2.763, "c_A": 4.813}, "LDA": {"a_A": 2.749, "c_A": 4.62}, "gap_eV": {"r²SCAN+rVV10": 6.4, "r²SCAN": 6.32, "PBEsol": 5.57, "LDA": 5.9, "HSE06": 7.44}, "last_filled_and_first_empty_levels'_shifts_from_the_wurtzite_phase_eV": {"HSE06": [0.11, -1.26]}}, "rock salt": {"search": "PET-MAD relaxed 27 starts, of which 0 kept this phase, and r²SCAN+rVV10 refined 2.", "not_found": "In r²SCAN+rVV10 it distorted past our own limit of 0.40 Å rms. It ended 0.95 Å rms from that lattice's sites. That end lies at +550.3 meV per formula unit from the wurtzite phase."}, "zinc blende": {"search": "PET-MAD relaxed 51 starts, of which 51 kept this phase, and r²SCAN+rVV10 refined 2.", "r²SCAN+rVV10": {"a_A": 3.856, "volume_per_cation_site_A3": 14.34, "by_element": {"Be": {"coordination": 4.0, "bond_A": 1.652, "bader_charge_e": 1.75}, "Mg": {"coordination": 4.0, "bond_A": 1.878, "bader_charge_e": 1.72}, "O": {"coordination": 3.8, "bond_A": 1.659, "bader_charge_e": -1.75}}}, "r²SCAN": {"a_A": 3.862}, "PBEsol": {"a_A": 3.864}, "LDA": {"a_A": 3.825}, "gap_eV": {"r²SCAN+rVV10": 7.52, "r²SCAN": 7.57, "PBEsol": 6.52, "LDA": 6.56, "HSE06": 8.51}, "last_filled_and_first_empty_levels'_shifts_from_the_wurtzite_phase_eV": {"HSE06": [-0.05, -0.35]}}}, "r²SCAN+rVV10_structure_of_the_wurtzite_phase": {"cell_A": [[8.222, 0.0, 0.0], [0.0, 9.494, 0.0], [0.0, 0.0, 8.825]], "fractional_positions": {"Be": "0.9994 0.0022 0.9996; 0.1652 0.2509 0.9995; 0.0008 0.1663 0.2494; 0.1567 0.4145 0.2479; 0.9933 0.9986 0.4997; 0.1593 0.2523 0.4988; 0.0000 0.1671 0.7492; 0.1614 0.4199 0.7536; 0.9985 0.5005 0.9998; 0.1647 0.7499 0.0006; 0.0035 0.6683 0.2490; 0.1586 0.9165 0.2467; 0.9928 0.4973 0.5000; 0.1585 0.7548 0.4995; 0.0007 0.6667 0.7499; 0.1632 0.9166 0.7564; 0.3321 0.0010 0.0028; 0.5001 0.2476 0.0064; 0.3302 0.1729 0.2479; 0.5089 0.4066 0.2510; 0.5070 0.2449 0.4958; 0.3315 0.1602 0.7544; 0.3316 0.5011 0.0097; 0.4947 0.7533 0.9971; 0.3282 0.6801 0.2487; 0.5020 0.9199 0.2460; 0.5067 0.7542 0.5057; 0.3262 0.6707 0.7535; 0.5003 0.9160 0.7563; 0.6684 0.0004 0.9992; 0.8342 0.2487 0.9990; 0.6702 0.1626 0.2494; 0.8360 0.4095 0.2502; 0.6750 0.9961 0.4988; 0.8337 0.2477 0.4994; 0.6681 0.1586 0.7483; 0.8391 0.4168 0.7510; 0.6686 0.4938 0.0038; 0.8400 0.7538 0.9975; 0.8396 0.9204 0.2483; 0.6793 0.4991 0.5049; 0.8350 0.7498 0.5057; 0.6725 0.6695 0.7530; 0.8357 0.9174 0.7508", "Mg": "0.3329 0.0003 0.4930; 0.4992 0.4125 0.7483; 0.3295 0.5040 0.4804; 0.6669 0.6682 0.2443", "O": "0.0004 0.0050 0.1860; 0.1641 0.2514 0.1854; 0.9983 0.1629 0.4391; 0.1391 0.4078 0.4306; 0.0001 0.0015 0.6896; 0.1675 0.2506 0.6898; 0.0002 0.1673 0.9370; 0.1658 0.4175 0.9437; 0.9965 0.5016 0.1864; 0.1639 0.7507 0.1865; 0.9980 0.6631 0.4396; 0.1412 0.9106 0.4306; 0.9994 0.4996 0.6897; 0.1627 0.7545 0.6896; 0.0009 0.6659 0.9369; 0.1646 0.9168 0.9442; 0.3303 0.0038 0.1966; 0.5015 0.2436 0.1911; 0.3309 0.1905 0.4309; 0.5256 0.4078 0.4412; 0.3301 0.9952 0.7084; 0.4995 0.2244 0.6810; 0.3329 0.1678 0.9427; 0.4968 0.4155 0.9619; 0.3333 0.5019 0.2054; 0.4802 0.7626 0.1785; 0.3336 0.6967 0.4336; 0.5248 0.9097 0.4311; 0.3118 0.5117 0.6961; 0.4995 0.7502 0.6952; 0.3306 0.6670 0.9418; 0.5008 0.9192 0.9417; 0.6700 0.9991 0.1857; 0.8362 0.2459 0.1882; 0.6712 0.1607 0.4368; 0.8341 0.4133 0.4385; 0.6693 0.9948 0.6893; 0.8322 0.2489 0.6883; 0.6665 0.1669 0.9382; 0.8343 0.4145 0.9384; 0.6713 0.4787 0.1859; 0.8551 0.7620 0.1816; 0.6688 0.6647 0.4586; 0.8345 0.9140 0.4385; 0.6878 0.5084 0.6897; 0.8372 0.7532 0.6933; 0.6676 0.6664 0.9471; 0.8344 0.9189 0.9373"}}, "run_times": ["one phase's search with PET-MAD, and its r²SCAN+rVV10 relaxations in our DFT code, 6 runs (96 atoms): 131 to 753 s each on 8 vCPUs (AMD EPYC, AMD EPYC 9755, Intel Xeon).", "one route's r²SCAN+rVV10 relaxations and elastic bands in our DFT code, with starts and steps from PET-MAD (96 atoms): 773 s on 8 vCPUs (AMD EPYC 9755).", "r²SCAN+rVV10 single points in our DFT code, with a search for lower electronic states and Bader charges (96 atoms): 372 s on 8 vCPUs (AMD EPYC 9755).", "the phases, bands and saddle relaxed again in r²SCAN, in our DFT code, with steps from PET-MAD (96 atoms): 414 s on 8 vCPUs (AMD EPYC 9755).", "r²SCAN single points in our DFT code, with a search for lower electronic states (96 atoms): 45 s on 8 vCPUs (AMD EPYC 9755).", "the phases, bands and saddle relaxed again in PBEsol, in our DFT code, with steps from PET-MAD (96 atoms): 367 s on 8 vCPUs (AMD EPYC 9755).", "PBEsol single points in our DFT code, with a search for lower electronic states (96 atoms): 31 s on 8 vCPUs (AMD EPYC 9755).", "the phases, bands and saddle relaxed again in LDA, in our DFT code, with steps from PET-MAD (96 atoms): 373 s on 8 vCPUs (AMD EPYC 9755).", "LDA single points in our DFT code, with a search for lower electronic states (96 atoms): 28 s on 8 vCPUs (AMD EPYC 9755).", "HSE06 single points in our DFT code, with a search for lower electronic states (96 atoms): 23 s on one H100."]}